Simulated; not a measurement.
{"formula": "BaNi3Ga2", "space_group": "C2/m", "property": "relaxed structure and formation energy", "method": {"name": "r²SCAN", "program": "dft", "known_error": "On alloys and other crystals with few anions or none in our tests, it missed measured formation enthalpies by 0.05 eV per atom and volumes by 1.5% on average. Its competing phases and elements may have used any of our builds. Put on one zero, their energies agreed within 0.13 meV per atom in nine of ten, but about one magnetic run in fifty ended in another state."}, "notes": ["A learned potential took the relaxation's first steps, and DFT finished it. No distortion of lower symmetry was looked for, except any that an order of spins or orbitals brings, so the crystal may be unstable against one.", "The hull is built from a list of measured and predicted phases of these elements, in the same method. Most of those were relaxed by a learned potential and then loosely by DFT, which in a few left the potential's cell as it was.", "In our tests the cohesive energies of 22 transition metals missed by 0.4 eV per atom on average, and a compound carries its elements' errors in proportion.", "The states at the Fermi level are averaged over about 0.1 eV.", "A label such as Ni1 counts that element's sites, in the structure's order.", "The formation energy is relative to bcc Ba, ferromagnetic fcc Ni and α-Ga.", "Our list of phases has no other structure of this formula, so none was compared."], "structure": {"cell": {"a": 15.594, "b": 4.173, "c": 7.565, "beta": 115.63}, "sites": [["Ba", "4i", 0.1517, 0, 0.0885], ["Ni", "4i", 0.0082, 0, 0.6592], ["Ni", "4i", 0.299, 0, 0.5317], ["Ni", "4i", 0.4147, 0, 0.3906], ["Ga", "4i", 0.1566, 0, 0.5844], ["Ga", "4i", 0.4725, 0, 0.7556]], "relaxed_in": "r²SCAN", "before_relaxation": {"source": "a calculated one from the Alexandria database", "space_group": "C2/m", "cell": {"a": 15.708, "b": 4.226, "c": 7.602, "beta": 115.31}, "sites": [["Ba", "4i", 0.1528, 0, 0.089], ["Ni", "4i", 0.006, 0, 0.6588], ["Ni", "4i", 0.3, 0, 0.534], ["Ni", "4i", 0.4147, 0, 0.3882], ["Ga", "4i", 0.1577, 0, 0.5892], ["Ga", "4i", 0.4733, 0, 0.7626]]}}, "values": {"formation_energy_eV_per_atom": -0.3, "energy_above_hull_meV_per_atom": 62, "cohesive_energy_eV_per_atom": 3.91, "band_gap_eV": 0.0, "states_at_fermi_level_per_eV_per_atom": 0.54, "unenhanced_sommerfeld_coefficient_mJ_per_K2_per_mol_of_atoms": 1.28, "density_g_per_cm3": 6.78, "volume_Å3_per_atom": 18.5, "magnetic_order": "none", "dimensions_of_bonding": 3, "is_polar": false, "nearest_neighbours_Å": {"Ni–Ni": 2.31, "Ni–Ga": 2.36, "Ba–Ni": 3.05}, "neighbours": {"Ba": "6 Ni at 3.05 to 3.74 Å and 8 Ga at 3.39 to 3.85 Å", "Ni1": "3 Ni (1 at 2.31 and 2 at 2.52 Å), 4 Ga (2 at 2.36, 1 at 2.43 and 1 at 2.61 Å) and 1 Ba at 3.05 Å [2 more Ni at 2.84 Å]", "Ni2": "4 Ga (1 at 2.42, 2 at 2.48 and 1 at 2.50 Å), 3 Ni (1 at 2.46 and 2 at 2.51 Å) and 3 Ba (1 at 3.14 and 2 at 3.36 Å)", "Ni3": "4 Ga (2 at 2.41, 1 at 2.45 and 1 at 2.51 Å), 4 Ni (1 at 2.45, 1 at 2.46 and 2 at 2.52 Å) and 1 Ba at 3.73 Å [2 more Ni at 2.84 Å]", "Ga1": "7 Ni at 2.41 to 2.61 Å, 2 Ga at 3.25 Å and 4 Ba (2 at 3.61, 1 at 3.72 and 1 at 3.85 Å)", "Ga2": "5 Ni at 2.36 to 2.51 Å, 3 Ga (2 at 3.25 and 1 at 3.42 Å) and 4 Ba (2 at 3.39 and 2 at 3.52 Å)"}, "lowest_mixture_of_other_formulas": [{"formula": "BaNi2Ga", "space_group": "R-3m", "share_of_atoms": 0.444, "formation_energy_eV_per_atom": -0.313, "structure_is_from": "OQMD"}, {"formula": "BaNi2Ga3", "space_group": "Cmcm", "share_of_atoms": 0.333, "formation_energy_eV_per_atom": -0.483, "structure_is_by_analogy": true}, {"formula": "Ni3Ga", "space_group": "Pm-3m", "share_of_atoms": 0.222, "formation_energy_eV_per_atom": -0.278, "structure_is_from": "the Materials Project"}], "energy_above_that_mixture_meV_per_atom": 62}, "notes_on_the_results": {"notes": ["No lower state came from starting with parallel or opposed spins."]}, "run_times": {"relaxation_and_ground_state": ["The learned potential PET-OMat, first guess at the structure, which DFT may not use (12 atoms): 7 s on 4 vCPUs (Intel Xeon).", "r²SCAN single point, 2 runs (12 atoms): 22 s (160 k-points, light settings) and 27 s (48 k-points, spin-polarised) on 4 vCPUs (Intel Xeon).", "r²SCAN single point, 10 runs (12 atoms): from 11 s to 38 s (both of those: 160 k-points, spin-polarised, light settings) on 16 vCPUs, summing to 3.5 min.", "r²SCAN relaxation, 2 runs (12 atoms): 12 s (432 k-points, 4 steps) and 34 s (200 k-points, 7 steps) on 16 vCPUs.", "r²SCAN single point with band energies (12 atoms, 240 k-points, bands at 282 k-points): 23 s on 16 vCPUs (AMD EPYC).", "Together these used 79 vCPU-minutes."]}}